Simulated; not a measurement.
{"formula": "Pd5PtSn4", "space_group": "Immm", "property": "orbital make-up of the electronic states", "method": {"name": "r²SCAN, with Löwdin's projections of the states", "program": "our DFT code", "known_error": "In our tests on 61 crystals, our DFT code and VASP agreed within 0.05 eV on a centre and 1 point on a share nine times in ten, but another choice of orbitals often changes a share by 10 to 60% of itself, and typically moves a centre by 0.1 eV, or by 0.3 for an early metal's d and 0.7 for a metal's p."}, "notes": ["Our DFT code projects the states on free atoms' orbitals, made orthogonal by Löwdin's method, and our own script averages over energy, so counts and shares are approximate.", "A shell's centre is the mean energy of the middle 80% of its filled states, over all its element's atoms, and its marks are the means around their 10% and 90% points. Its count includes its share of the bonds, so a formally empty shell has one too.", "Energies are from the Fermi level, and states are counted down to −12 eV, or −17 for Sn 5s and Sn 5p. A shell may have gaps between its marks, so its centre is a mean and needn't be a level. Weight in a distant band can pull a mark far out, and the centre too.", "Densities of states are of both spins, and are converged to about 5%, except beside narrow peaks and in dips. Those at the Fermi level are averaged over about 0.1 eV, so beside a steep edge they take in its tail.", "The rest of the states lies in shells that aren't named, such as most elements' outer s, or in no orbital, as between the atoms. Most metals' empty p shells aren't projected on, so their neighbours' counts and shares take in part of that weight.", "These states are calculated without spin–orbit coupling, which would split Pt 5d and Sn 5p."], "structure": {"cell": {"a": 3.932, "b": 8.675, "c": 10.823}, "sites": [["Pd", "2a", 0, 0, 0], ["Pd", "8l", 0, 0.3001, 0.341], ["Pt", "2c", 0.5, 0.5, 0], ["Sn", "4g", 0, 0.298, 0], ["Sn", "4i", 0, 0, 0.2485]], "relaxed_in": "r²SCAN", "starting_structure": "a calculated one from the Alexandria database"}, "values": {"filled_shells": {"Pd 4d": {"electrons_per_atom": 9.4, "centre_eV": -3.09, "lower_mark_eV": -4.8, "upper_mark_eV": -1.7}, "Pt 5d": {"electrons_per_atom": 9.1, "centre_eV": -4.05, "lower_mark_eV": -5.9, "upper_mark_eV": -2.1}, "Sn 5s": {"electrons_per_atom": 1.4, "centre_eV": -7.95, "lower_mark_eV": -9.9, "upper_mark_eV": -2.2}, "Sn 5p": {"electrons_per_atom": 2.6, "centre_eV": -3.73, "lower_mark_eV": -6.6, "upper_mark_eV": -0.6}}, "states_at_the_fermi_level_per_eV_per_atom": 0.27, "mean_states_per_eV_per_atom_in_ranges_from_the_fermi_level": {"−1.5 to 0 eV": 0.45, "−0.3 to 0 eV": 0.35, "0 to 0.3 eV": 0.28, "0 to 1.5 eV": 0.3}, "shares_at_the_fermi_level_percent": {"Sn 5p": 48, "Pd 4d": 30, "Sn 5s": 7, "Pt 5d": 6, "the rest": 9}, "states_at_the_fermi_level_per_eV_per_atom_of_its_element": {"Pd 4d": 0.16, "Pt 5d": 0.16, "Sn 5s": 0.049, "Sn 5p": 0.33}}, "ground_state": {"method": "r²SCAN", "program": "our DFT code", "energy_above_hull_meV_per_atom": 93, "magnetic_order": "none"}, "notes_on_the_results": {"notes": ["Within 1.5 eV of the Fermi level the density of states, per eV and atom and averaged over about 0.1 eV, is highest (0.57) at −0.95 eV. Within 1.5 eV of the Fermi level it is lowest (0.26) at +1.05 eV."]}, "run_times": {"this_property": ["Our DFT code, r²SCAN single point with density of states (10 atoms, 10×10×10 k-mesh, 18×18×18 k-mesh for the density of states): 2.9 min on 16 vCPUs (Intel Xeon)."]}}